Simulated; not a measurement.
{"formula": "Y3CuSiSe7", "space_group": "P6_3", "property": "phonon spectrum", "method": {"name": "harmonic phonons by finite displacements in r²SCAN", "program": "The DFT code for the forces and phonopy 4.13 for the interpolation, with our own scripts for the force constants and sums", "known_error": "In our tests of r²SCAN on insulators without moments, the highest optical frequency at Γ, without any longitudinal shift, was typically 1.3% from the measured one (91 crystals) and the entropy at 298 K 1.2% (62), with nine in ten within about 6 and 4%, but one soft polar mode was 30% too low."}, "notes": ["The force constants are from frozen waves at 4 distinct wavevectors, on a superlattice that is at least 12 Å across.", "The LO–TO splitting is from Born charges and ε∞ found by perturbation theory with r²SCAN.", "The optical frequencies at Γ are without the shift of the longitudinal modes.", "The sums over the modes are given whether or not the crystal survives to each temperature, and leave out anharmonicity and thermal expansion.", "An instability between the calculated wavevectors could be missed, as could a weak one to a uniform strain.", "The Debye temperature is that of a Debye spectrum with the same mean frequency, and can lie far from the usual one, which rests on the sound waves.", "The dispersion's lines are in the reciprocal axes of the conventional cell, and run from Γ up to the wave that doubles the primitive cell. A point with * is interpolated, which is least sure for the lowest branches, and can make a real mode imaginary. At ζ = 0 the longitudinal modes have their shift for that direction.", "The remaining notes are on the crystal's structure and ground state.", "r²SCAN puts Cu's and Ag's filled d levels too high, so such a compound's gap is typically 0.6 to 1.1 eV too narrow, and can close."], "structure": {"cell": {"a": 10.311, "c": 6.033}, "sites": [["Y", "6c", 0.1344, 0.3565, 0], ["Cu", "2a", 0, 0, 0.4474], ["Si", "2b", "1/3", "2/3", 0.5906], ["Se", "2b", "1/3", "2/3", 0.2169], ["Se", "6c", 0.1002, 0.26, 0.4642], ["Se", "6c", 0.1013, 0.5784, 0.7429]], "relaxed_in": "r²SCAN", "starting_structure": "a calculated one from the Materials Project"}, "values": {"has_imaginary_modes": false, "highest_frequency_cm-1": 454, "optical_frequencies_at_gamma_cm-1": [45, 67, 68, 71, 71, 78, 78, 82, 82, 84, 89, 91, 91, 94, 94, 102, 102, 102, 102, 102, 108, 108, 116, 116, 126, 126, 127, 129, 129, 132, 133, 136, 136, 138, 138, 142, 147, 154, 154, 154, 154, 160, 164, 167, 167, 173, 174, 176, 176, 182, 187, 187, 190, 191, 191, 192, 202, 226, 226, 240, 240, 241, 241, 402, 402, 414, 414, 438, 446], "highest_longitudinal_frequency_at_gamma_cm-1": 450, "frequencies_at_zone_boundary_cm-1": {"M": [39, 40, 45, 46, 66, 68, 70, 74, 74, 76, 77, 80, 82, 84, 88, 94, 95, 95, 99, 100, 102, 104, 106, 106, 113, 114, 118, 118, 124, 125, 128, 128, 130, 134, 134, 140, 141, 141, 145, 146, 148, 149, 152, 153, 157, 161, 170, 170, 173, 175, 180, 182, 185, 187, 190, 191, 193, 198, 210, 212, 224, 225, 240, 241, 242, 242, 403, 410, 414, 415, 441, 444], "A": [54, 54, 57, 57, 62, 62, 66, 66, 67, 67, 77, 77, 87, 87, 88, 88, 92, 92, 93, 93, 98, 98, 115, 115, 115, 115, 116, 116, 127, 127, 128, 128, 132, 132, 146, 146, 147, 147, 149, 149, 161, 161, 161, 161, 165, 165, 174, 174, 175, 175, 177, 177, 185, 185, 191, 191, 192, 192, 196, 196, 230, 230, 240, 240, 240, 240, 410, 410, 413, 413, 454, 454], "L": [55, 55, 58, 58, 65, 65, 66, 66, 74, 74, 79, 79, 82, 82, 90, 90, 94, 94, 98, 98, 99, 99, 106, 106, 108, 108, 120, 120, 125, 125, 134, 134, 138, 138, 144, 144, 147, 147, 150, 150, 153, 153, 158, 158, 163, 163, 170, 170, 176, 176, 179, 179, 185, 185, 189, 189, 194, 194, 200, 200, 229, 229, 240, 240, 241, 241, 412, 412, 413, 413, 453, 453]}, "dispersion_cm-1": {"(ζ, 0, 0)": {"ζ = 0": [0, 0, 0, 45, 67, 68, 71, 71, 78, 79, 82, 82, 84, 89, 91, 91, 94, 94, 102, 102, 102, 102, 104, 108, 112, 116, 116, 126, 126, 127, 129, 130, 132, 133, 136, 137, 138, 138, 142, 147, 154, 154, 154, 155, 160, 164, 167, 167, 173, 174, 176, 182, 186, 187, 190, 191, 191, 192, 202, 220, 226, 226, 240, 240, 241, 242, 402, 412, 414, 414, 438, 446], "ζ = 1/4*": [23, 24, 41, 46, 62, 67, 71, 73, 73, 75, 80, 82, 83, 91, 92, 93, 95, 96, 97, 101, 103, 105, 105, 106, 111, 115, 117, 120, 125, 127, 128, 131, 132, 133, 136, 137, 138, 140, 143, 147, 151, 151, 153, 156, 159, 164, 168, 168, 171, 176, 177, 181, 186, 187, 190, 191, 194, 195, 204, 217, 225, 225, 240, 241, 241, 242, 402, 411, 414, 415, 439, 445], "ζ = 1/2": [39, 40, 45, 46, 66, 68, 70, 74, 74, 76, 77, 80, 82, 84, 88, 94, 95, 95, 99, 100, 102, 104, 106, 106, 113, 114, 118, 118, 124, 125, 128, 128, 130, 134, 134, 140, 141, 141, 145, 146, 148, 149, 152, 153, 157, 161, 170, 170, 173, 175, 180, 182, 185, 187, 190, 191, 193, 198, 210, 212, 224, 225, 240, 241, 242, 242, 403, 410, 414, 415, 441, 444]}, "(ζ, ζ, 0)": {"ζ = 0": [0, 0, 0, 45, 67, 68, 71, 71, 78, 79, 82, 82, 84, 89, 91, 91, 94, 94, 102, 102, 102, 102, 104, 108, 112, 116, 116, 126, 126, 127, 129, 130, 132, 133, 136, 137, 138, 138, 142, 147, 154, 154, 154, 155, 160, 164, 167, 167, 173, 174, 176, 182, 186, 187, 190, 191, 191, 192, 202, 220, 226, 226, 240, 240, 241, 242, 402, 412, 414, 414, 438, 446], "ζ = 1/3*": [41, 50, 52, 52, 56, 56, 67, 75, 77, 77, 82, 82, 82, 87, 87, 87, 94, 94, 98, 100, 103, 103, 110, 110, 113, 114, 114, 118, 124, 124, 128, 128, 129, 132, 137, 137, 139, 143, 144, 146, 146, 152, 152, 153, 158, 158, 169, 172, 177, 177, 179, 179, 182, 188, 188, 192, 197, 204, 204, 211, 224, 224, 241, 241, 242, 242, 403, 411, 411, 417, 442, 442], "ζ = 1/2": [39, 40, 45, 46, 66, 68, 70, 74, 74, 76, 77, 80, 82, 84, 88, 94, 95, 95, 99, 100, 102, 104, 106, 106, 113, 114, 118, 118, 124, 125, 128, 128, 130, 134, 134, 140, 141, 141, 145, 146, 148, 149, 152, 153, 157, 161, 170, 170, 173, 175, 180, 182, 185, 187, 190, 191, 193, 198, 210, 212, 224, 225, 240, 241, 242, 242, 403, 410, 414, 415, 441, 444]}, "(0, 0, ζ)": {"ζ = 0": [0, 0, 0, 46, 67, 70, 71, 71, 78, 78, 82, 82, 84, 89, 91, 91, 94, 94, 102, 102, 102, 102, 102, 108, 108, 116, 116, 126, 126, 127, 129, 129, 132, 136, 136, 138, 138, 142, 147, 154, 154, 154, 154, 160, 162, 167, 167, 171, 174, 174, 176, 176, 186, 187, 187, 190, 191, 191, 192, 212, 226, 227, 240, 240, 241, 241, 402, 402, 414, 414, 446, 450], "ζ = 1/4*": [32, 34, 48, 60, 64, 65, 68, 68, 72, 75, 76, 78, 82, 84, 86, 90, 91, 94, 100, 100, 101, 101, 110, 111, 113, 113, 116, 125, 127, 128, 128, 131, 132, 135, 136, 138, 144, 146, 146, 153, 153, 161, 162, 164, 164, 165, 168, 168, 175, 176, 177, 177, 185, 187, 187, 187, 189, 193, 194, 206, 227, 230, 240, 240, 240, 241, 405, 407, 413, 415, 450, 452], "ζ = 1/2": [54, 54, 57, 57, 62, 62, 66, 66, 67, 67, 77, 77, 87, 87, 88, 88, 92, 92, 93, 93, 98, 98, 115, 115, 115, 115, 116, 116, 127, 127, 128, 128, 132, 132, 146, 146, 147, 147, 149, 149, 161, 161, 161, 161, 165, 165, 174, 174, 175, 175, 177, 177, 185, 185, 191, 191, 192, 192, 196, 196, 230, 230, 240, 240, 240, 240, 410, 410, 413, 413, 454, 454]}}, "density_of_states": {"bin_width_cm-1": 25, "percent_of_modes": [0, 2, 10, 15, 13, 15, 13, 13, 2, 8, 0, 0, 0, 0, 0, 0, 6, 2, 1]}, "mean_frequency_cm-1": 160, "mean_frequency_by_element_cm-1": {"Y": 125, "Cu": 138, "Si": 370, "Se": 148}, "debye_temperature_of_the_mean_frequency_K": 307, "widest_gap_cm-1": 159, "branch_groups": [{"branches": 62, "range_cm-1": [0, 230], "kinetic_energy_percent": {"Se": 63, "Y": 29}}, {"branches": 4, "range_cm-1": [240, 243], "kinetic_energy_percent": {"Cu": 52, "Se": 46}}, {"branches": 4, "range_cm-1": [402, 417], "kinetic_energy_percent": {"Si": 82, "Se": 18}}, {"branches": 2, "range_cm-1": [438, 454], "kinetic_energy_percent": {"Si": 84, "Se": 15}}], "zero_point_energy_meV_per_atom": 29.7, "vibrational_free_energy_meV_per_atom": {"50 K": 29, "100 K": 25, "200 K": 3, "298 K": -29, "600 K": -170, "1000 K": -418}, "vibrational_entropy_J_per_K_mol_atoms": {"50 K": 4.3, "100 K": 13.2, "200 K": 26.8, "298 K": 35.9, "600 K": 52.8, "1000 K": 65.4}, "isochoric_heat_capacity_J_per_K_mol_atoms": {"50 K": 8.6, "100 K": 16.8, "200 K": 21.9, "298 K": 23.4, "600 K": 24.5, "1000 K": 24.8}, "isochoric_specific_heat_at_298_K_J_per_g_K": 0.309, "mean_on_site_force_constant_N_per_m": {"Y": 94, "Cu": 95, "Si": 250, "Se": 122}, "rms_displacement_along_one_axis_at_298_K_Å": {"Y": 0.098, "Cu": 0.123, "Si": 0.087, "Se": 0.092}, "rms_displacement_along_one_axis_at_0_K_Å": {"Y": 0.043, "Cu": 0.052, "Si": 0.047, "Se": 0.042}, "rms_displacement_by_axis_at_298_K_Å": {"Y": {"c": 0.106, "perpendicular to c": 0.094}, "Cu": {"c": 0.162, "perpendicular to c": 0.098}, "Si": {"c": 0.079, "perpendicular to c": 0.09}, "Se": {"c": 0.097, "perpendicular to c": 0.09}}}, "ground_state": {"method": "r²SCAN", "program": "dft", "energy_above_hull_meV_per_atom": 0, "magnetic_order": "none"}, "notes_on_the_results": {"notes": ["The zone's boundary is listed only where a wave doubles the cell. The softest mode there has 56% of its kinetic energy on Se, 28% on Y and 15% on Cu. Cu moves furthest."]}, "run_times": {"this_property": ["r²SCAN single point (24 atoms, 72 k-points): 65 s on 4 vCPUs (AMD EPYC).", "r²SCAN single point, 108 runs: from 22 s (24 atoms, 72 k-points) to 1.7 min (48 atoms, 36 k-points) on 16 vCPUs, summing to 2.0 h.", "r²SCAN DFPT permittivity and Born charges with their ground state (24 atoms, 45 k-points, further k-points of its own for the field's response): 69 s on 16 vCPUs (AMD EPYC).", "phonopy, phonon spectrum and thermal properties from given force constants (24 atoms): 4 s on 4 vCPUs (AMD EPYC).", "phonopy, phonon density of states from given force constants (24 atoms): 2 s on 4 vCPUs (AMD EPYC).", "phonopy, phonon dispersion from given force constants (24 atoms): 1 s on 4 vCPUs (AMD EPYC).", "Together these used 32 vCPU-hours."]}}